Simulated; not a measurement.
{"formula": "Dy4Co3Ga16", "space_group": "P4/mmm", "property": "orbital make-up of the electronic states", "method": {"name": "r²SCAN, with Löwdin's projections of the states", "program": "our DFT code", "known_error": "In our tests on 61 crystals, our DFT code and VASP agreed within 0.05 eV on a centre and 1 point on a share nine times in ten, but another choice of orbitals often changes a share by 10 to 60% of itself, and typically moves a centre by 0.1 eV, or by 0.3 for an early metal's d and 0.7 for a metal's p."}, "notes": ["Our DFT code projects the states on free atoms' orbitals, made orthogonal by Löwdin's method, and our own script averages over energy, so counts and shares are approximate.", "A shell's centre is the mean energy of the middle 80% of its filled states, over all its element's atoms, and its marks are the means around their 10% and 90% points. Its count includes its share of the bonds, so a formally empty shell has one too.", "Energies are from the Fermi level, and states are counted down to −12 eV, or −17 for Dy 5d, Ga 4s and Ga 4p. A shell may have gaps between its marks, so its centre is a mean and needn't be a level. Weight in a distant band can pull a mark far out, and the centre too.", "Densities of states are of both spins, and are converged to about 5%, except beside narrow peaks and in dips. Those at the Fermi level are averaged over about 0.1 eV, so beside a steep edge they take in its tail.", "The rest of the states lies in shells that aren't named, such as most elements' outer s, or in no orbital, as between the atoms. Most metals' empty p shells aren't projected on, so their neighbours' counts and shares take in part of that weight.", "The d shell of Dy is wide enough to take in part of the neighbours' states, so its weight in the filled states and at the Fermi level can be too high.", "The remaining notes are on the crystal's structure and ground state.", "Dy is calculated as trivalent, with its 4f electrons held in the core, so their moment and levels are left out. Its PAW file is pslibrary's, regenerated with an added f projector that was set by agreement with VASP."], "structure": {"cell": {"a": 5.965, "c": 10.986}, "sites": [["Dy", "4i", 0, 0.5, 0.1952], ["Co", "1a", 0, 0, 0], ["Co", "2e", 0, 0.5, 0.5], ["Ga", "2g", 0, 0, 0.219], ["Ga", "2h", 0.5, 0.5, 0.1934], ["Ga", "4j", 0.2808, 0.2808, 0], ["Ga", "8r", 0.2494, 0.2494, 0.385]], "relaxed_in": "r²SCAN", "starting_structure": "a calculated one from the Materials Project"}, "values": {"filled_shells": {"Dy 5d": {"electrons_per_atom": 2.5, "centre_eV": -2.95, "lower_mark_eV": -7.1, "upper_mark_eV": -0.7}, "Co 3d": {"electrons_per_atom": 8.0, "centre_eV": -1.71, "lower_mark_eV": -3.2, "upper_mark_eV": -0.8}, "Ga 4s": {"electrons_per_atom": 1.0, "centre_eV": -6.57, "lower_mark_eV": -9.9, "upper_mark_eV": -3.0}, "Ga 4p": {"electrons_per_atom": 2.0, "centre_eV": -3.55, "lower_mark_eV": -8.3, "upper_mark_eV": -0.9}}, "states_at_the_fermi_level_per_eV_per_atom": 0.16, "mean_states_per_eV_per_atom_in_ranges_from_the_fermi_level": {"−1.5 to 0 eV": 0.6, "−0.3 to 0 eV": 0.22, "0 to 0.3 eV": 0.18, "0 to 1.5 eV": 0.34}, "shares_at_the_fermi_level_percent": {"Ga 4p": 45, "Co 3d": 25, "Dy 5d": 19, "Ga 4s": 8, "the rest": 3}, "states_at_the_fermi_level_per_eV_per_atom_of_its_element": {"Dy 5d": 0.18, "Co 3d": 0.31, "Ga 4s": 0.019, "Ga 4p": 0.11}}, "ground_state": {"method": "r²SCAN", "program": "our DFT code", "energy_above_hull_meV_per_atom": 0, "magnetic_order_without_4f_moments": "none"}, "notes_on_the_results": {"notes": ["Within 1.5 eV of the Fermi level the density of states, per eV and atom and averaged over about 0.1 eV, is highest (1.01) at −1.15 eV. It stays above half of that from −2.88 to −0.63 eV, which reaches beyond those 1.5 eV. Within 1.5 eV of the Fermi level it is lowest (0.16) at +0.05 eV."]}, "run_times": {"this_property": ["Our DFT code, r²SCAN single point with density of states (23 atoms, 144 k-points, 726-point k-mesh for the density of states): 62 s on 16 vCPUs (AMD EPYC)."]}}